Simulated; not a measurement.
{"formula": "CuGaCr4Se8", "space_group": "F-43m", "property": "band gap", "method": {"name": "HSE06, without phonons or spin–orbit coupling", "program": "dft", "known_error": "In our tests on 44 magnetic insulators of 3d metals, HSE06 missed the measured gap, mostly an edge of absorption, by 0.7 eV on average, and was usually too wide."}, "notes": ["The least direct gap is taken within one spin.", "HSE06 can open a false gap in a magnetic chalcogenide, pnictide or intermetallic compound of V, Cr, Fe, Co or Ni that is really a metal, or make a real gap far too wide: in one of our tests three times the measured one.", "The remaining notes are on the crystal's structure and ground state.", "r²SCAN can give a metal moments that are too large, or that the real one lacks, and can choose the wrong order."], "caution": "The crystal's structure or ground state is in some doubt; see the notes after the results.", "structure": {"cell": {"a": 10.495}, "sites": [["Cu", "4a", 0, 0, 0], ["Ga", "4c", 0.25, 0.25, 0.25], ["Cr", "16e", 0.629, 0.629, 0.629], ["Se", "16e", 0.3839, 0.3839, 0.3839], ["Se", "16e", 0.8672, 0.8672, 0.8672]], "relaxed_in": "r²SCAN", "starting_structure": "a calculated one from the Materials Project"}, "values": {"band_gap_eV": 0.33, "gap_type": "between opposite spins", "valence_top_at": "Γ", "conduction_bottom_at": "Γ", "least_direct_gap_eV": 0.45, "least_direct_gap_at": "Γ"}, "ground_state": {"method": "r²SCAN", "program": "dft", "energy_above_hull_meV_per_atom": 0, "band_gap_eV": 0.0, "magnetic_order": "ferromagnetic", "kind_of_order_is_decided_in_this_method": false}, "notes_on_the_results": {"notes": ["The valence top is in the majority spin, and the conduction bottom in the other.", "The remaining notes are on the crystal's structure and ground state.", "The magnetic order is undecided, since the lowest states are too close to rank with confidence.", "The gap depends on the order: in r²SCAN and on the same k-points, another state, with opposed spins and no net moment, has a gap of 0.59 eV.", "The ground state's bands, in r²SCAN, touch or overlap only slightly, and that functional can close a real gap."]}, "run_times": {"this_property": ["HSE06 single point (14 atoms, 4×4×4 k-mesh, spin-polarised): 80 s on 16 vCPUs (AMD EPYC).", "PBEsol+U single point, 6 runs (14 atoms, 2×2×2 k-mesh, spin-polarised): 9 to 18 s each on 4 vCPUs (AMD EPYC), summing to 84 s.", "PBEsol+U search for the lowest filling of the orbitals (14 atoms, 2×2×2 k-mesh, spin-polarised, light settings): 7 s on 4 vCPUs (AMD EPYC).", "HSE06 single point (14 atoms, 4×4×4 k-mesh, spin-polarised): 2.0 min on 32 vCPUs (AMD EPYC).", "HSE06 single point with band energies (14 atoms, 4×4×4 k-mesh, bands at 2 k-points, spin-polarised): 2.6 min on 16 vCPUs (AMD EPYC).", "Together these used 2.2 vCPU-hours."]}}